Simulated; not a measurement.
{"material": "amorphous ZnSnO₃", "defect": "Si in place of Zn", "method": "These results are calculated by density functional theory, in the hybrid HSE06 unless a key names another functional. The film is modelled by 6 periodic cells, with no surface, which were chosen from 8 for a low energy and a wide gap. First the learned potential PET-MAD-S 1.6 quenched them from the melt at about 60 K/ps, with springs to keep hot anions from pairing. r²SCAN then aged each by keeping whichever of over 100 local disturbances lowered it, and r²SCAN+rVV10 relaxed it to zero stress. Plain r²SCAN then relaxed its atoms once more. Each site is a random Zn atom of a cell. The film only relaxes about the defect, and isn't melted or annealed with it, so an impurity that was there during growth may be bonded otherwise. Our plane-wave PAW DFT code relaxed each charge at fixed volume and spin, first in r²SCAN (500 eV) from distorted starts and from the neighbouring charges' structures, and then in HSE06 (450 eV) from the best of those, at the k-point (¼, ¼, ¼), with Γ too for the band edges. Spin–orbit coupling and zero-point motion are left out. Charged cells have Kumagai and Oba's correction, and vertical levels that of Gake et al., both in our own code, with the film's dielectric constants from perturbation theory in r²SCAN, at Γ in one to three of its cells.", "known_error": "In our tests, mostly on vacancies, H and main-group guests in oxides and nitrides, a site's thermodynamic level in HSE06 moved by 0.05 eV in VASP at the same structures (root mean square), by 0.2 in a cell four times as large, and by 0.2 with 60% more starts, which moved a mean of six sites by 0.1. Most hardly moved, and a few by 1 eV or more. Those starts moved HSE06's vertical levels by 0.4 eV, and formation energies in both HSE06 and r²SCAN by 0.2, apart from two sites in Si₃N₄. Where we compared them, HSE06's gaps of such cells lay from about 1.5 eV under measured ones (SiO₂ and AlN) to about 1 over (Nb₂O₅), so whether a level near an edge is in a real film's gap isn't settled.", "check_against_measurements": "In HSE06, eleven vertical levels in amorphous oxides were 0.9 eV from measured absorption, photoemission and detrapping energies (root mean square), which misses our bar of 0.6, though an absorption also has the attraction that these leave out. The error in a change was 1.2 eV, against 2.1 for predicting none. HSE06's thermodynamic levels in two silicate glasses failed against redox potentials in melts: under 80% of pairs were in order, and changes were worse than predicting none. A melt compensates each charge and these cells don't, and the errors follow the defect's charge, by about 1 eV for each unit.", "definitions": "A level is the Fermi level at which two relaxed charges are equal in energy, whatever barrier lies between them. A vertical level keeps the atoms of its first charge, and has no attraction between electron and hole. Each method's edges are its own highest filled and lowest empty levels of the same cell with nothing added. They can be tail states, and they and the film's own traps can lie on the miscoordinated atoms that a fast quench leaves. U is the level at which a charge gains an electron less that at which it loses one. It is given only at sites where every carrier is on or beside the defect, and the spin on the Si changes in both steps with no bond between anions made or broken, so its mean needn't be the difference of the mean levels. A carrier counts as spread if under about half of it lies in a sphere of 15 atoms' volume. So small a cell can't hold a shallow, hydrogen-like state. A state with no unpaired electron is spin-restricted. Each method has its own state of each charge, which is the lowest that it found, except that one with a spread carrier has to be 0.7 eV lower to count, and one with a carrier trapped elsewhere 0.5 eV. Charges that weren't tried can be lower, as the film itself can trap further carriers. A bond is any contact within 0.45 Å of the covalent radii's sum that no third atom bridges at over 80°. Formation energies have the Fermi level at the method's own valence edge, and exchange atoms with Si and hcp Zn. They leave out what the glass itself gained, where undoing the defect shows a gain. If the Si held all the change, its formal valence would be the charge plus 2. An atom's spin or share is that in its Voronoi cell.", "charges_tried": ["+2", "+1", "0", "−1"], "site": "3 of 6", "place_angstrom": [1.63, 7.0, 7.34], "bonds_of_the_Zn_that_was_there_in_r2scan": "O at 1.95, O at 1.95, O at 1.96, O at 2.02 Å", "the_host_cells_atoms_by_number_of_bonds_in_r2scan": {"O": {"2": 1, "3": 41, "4": 21}, "Sn": {"5": 8, "6": 13}, "Zn": {"3": 1, "4": 14, "5": 4, "6": 2}}, "structure_before_relaxing_made_from_the_r2scan_host": {"lattice_angstrom": [[10.747, 0.144, -0.182], [0.147, 10.526, 0.049], [-0.184, 0.046, 11.18]], "positions_angstrom": {"O1": [6.82, 2.32, 3.03], "O2": [4.35, 3.52, 1.99], "O3": [1.56, 0.94, 6.04], "O4": [7.08, 4.97, 2.16], "O5": [7.14, 5.18, 10.19], "O6": [6.42, 7.55, 11.11], "O7": [0.71, 6.9, 3.34], "O8": [3.23, 8.12, 7.2], "O9": [0.74, 7.63, 8.94], "O10": [10.51, 2.65, 7.23], "O11": [6.97, 9.9, 4.93], "O12": [10.38, 9.88, 4.13], "O13": [8.14, 3.71, 7.45], "O14": [9.22, 7.09, 1.08], "O15": [3.57, 2.72, 4.44], "O16": [8.65, 7.45, 4.79], "O17": [3.98, 8.42, 2.37], "O18": [5.56, 3.56, 8.51], "O19": [9.0, 10.28, 1.5], "O20": [3.34, 8.8, 10.35], "O21": [5.9, 2.5, 5.88], "O22": [1.92, 6.29, 5.55], "O23": [2.6, 9.15, 4.46], "O24": [1.3, 2.21, 9.91], "O25": [6.49, 4.95, 4.73], "O26": [5.84, 9.94, 0.78], "O27": [9.66, 2.1, 3.39], "O28": [3.05, 2.8, 7.58], "O29": [10.32, 4.84, 9.75], "O30": [8.89, 2.28, 9.84], "O31": [3.14, 5.52, 3.11], "O32": [10.57, 8.87, 6.55], "O33": [1.15, 9.35, 1.92], "O34": [1.94, 5.27, 8.32], "O35": [4.54, 6.24, 0.67], "O36": [6.33, 1.92, 11.17], "O37": [4.6, 0.31, 3.54], "O38": [4.3, 4.94, 6.59], "O39": [1.01, 3.81, 4.9], "O40": [1.94, 10.29, 8.63], "O41": [1.55, 3.63, 1.38], "O42": [9.92, 10.72, 8.69], "O43": [3.38, 4.0, 10.57], "O44": [7.91, 9.71, 10.26], "O45": [10.13, 5.88, 6.5], "O46": [10.47, 9.08, 10.67], "O47": [4.6, 10.59, 6.8], "O48": [6.67, 6.29, 7.18], "O49": [10.79, 1.36, 0.62], "O50": [6.79, 7.93, 2.67], "O51": [8.1, 8.82, 7.16], "O52": [8.65, 0.95, 5.89], "O53": [4.24, 0.82, 9.42], "O54": [1.63, 6.42, 0.53], "O55": [9.17, 5.02, 3.72], "O56": [5.76, 8.98, 8.79], "O57": [9.34, 3.94, 0.85], "O58": [4.66, 6.38, 8.94], "O59": [1.47, 1.1, 3.34], "O60": [4.83, 7.46, 4.8], "O61": [6.83, 0.99, 8.24], "O62": [3.39, 1.13, 1.27], "O63": [8.62, 7.1, 9.06], "Sn64": [8.69, 1.75, 7.75], "Sn65": [4.8, 8.21, 0.55], "Sn66": [8.45, 3.46, 2.54], "Sn67": [10.47, 0.45, 2.45], "Sn68": [0.3, 7.62, 1.49], "Sn69": [7.52, 6.29, 3.62], "Sn70": [10.86, 5.73, 4.62], "Sn71": [1.47, 1.63, 7.98], "Sn72": [6.08, 0.25, 10.08], "Sn73": [10.66, 3.22, 10.93], "Sn74": [2.84, 7.24, 4.0], "Sn75": [9.73, 8.71, 8.5], "Sn76": [3.09, 5.03, 1.15], "Sn77": [2.69, 2.49, 2.64], "Sn78": [3.8, 9.54, 8.42], "Sn79": [9.28, 0.36, 10.7], "Sn80": [6.56, 6.97, 9.16], "Sn81": [8.96, 9.43, 5.39], "Sn82": [5.5, 9.03, 3.79], "Sn83": [6.33, 4.29, 6.68], "Sn84": [3.76, 4.58, 8.67], "Zn85": [6.49, 9.94, 7.06], "Zn86": [8.45, 6.78, 6.69], "Zn87": [1.22, 9.57, 5.7], "Zn88": [3.29, 12.52, 10.73], "Zn89": [3.48, 0.83, 5.2], "Zn90": [1.49, 9.11, 10.17], "Zn91": [2.88, 10.1, 2.59], "Zn92": [0.2, 2.08, 5.11], "Zn93": [7.9, 8.67, 1.0], "Zn94": [4.91, 1.86, 7.58], "Zn95": [9.08, 5.74, -0.34], "Zn96": [4.62, 6.89, 6.7], "Zn97": [2.78, 4.05, 5.71], "Zn98": [1.08, 5.97, 9.87], "Zn99": [5.31, 3.67, 3.74], "Zn100": [6.99, 3.27, 9.94], "Zn101": [7.03, 1.41, 4.76], "Zn102": [5.46, 1.4, 1.66], "Zn103": [10.04, 4.49, 7.8], "Zn104": [6.26, 5.5, 0.57], "Si105": [1.63, 7.0, 7.34]}}, "gap_in_hse06_ev": 2.51, "gap_in_r2scan_ev": 1.28, "levels": [{"charges": "+2/+1", "above_valence_edge_in_hse06_ev": null, "below_conduction_edge_in_hse06_ev": null, "notes_on_hse06": ["Here there is no value, as a carrier is spread over the cell at charge +1."]}, {"charges": "+1/0", "above_valence_edge_in_hse06_ev": null, "below_conduction_edge_in_hse06_ev": null, "notes_on_hse06": ["Here there is no value, as a carrier is spread over the cell at charge +1."]}, {"charges": "0/−1", "above_valence_edge_in_hse06_ev": null, "below_conduction_edge_in_hse06_ev": null, "notes_on_hse06": ["Here there is no value, as a carrier is spread over the cell at charge −1."]}, {"charges": "+2/0", "above_valence_edge_in_hse06_ev": 3.0, "below_conduction_edge_in_hse06_ev": -0.49, "above_valence_edge_in_r2scan_ev": 1.99, "notes_on_hse06": ["Here it lies above the conduction edge, so charge 0 is at best metastable.", "Here a carrier lies mainly on the film's atoms beyond the defect's first neighbours at charge 0, in a trap that the film has anyway or that the defect made."]}], "states_in_hse06": [{"charge": "+2", "unpaired_electrons": 0, "lowest_of_the_charges_tried_at_fermi_levels": "throughout the gap", "formation_energy_in_r2scan_ev": -6.52, "correction_included_in_hse06_ev": 0.42, "bonds_of_the_added_Si": "O at 1.63, O at 1.64, O at 1.65, O at 1.65 Å", "unpaired_electrons_tried_in_either_method": [0], "starts": {"HSE06": 1, "r²SCAN": 6}, "largest_force_ev_per_angstrom": 0.027, "relaxed_positions_of_atoms_that_moved_over_0.15_angstrom": {"O8": [3.12, 7.97, 7.41], "O9": [0.76, 7.49, 8.57], "O22": [1.7, 6.65, 5.83], "O32": [10.54, 9.02, 6.5], "O33": [1.21, 9.34, 1.71], "O34": [2.11, 5.53, 8.23], "O39": [1.04, 3.98, 5.02], "O43": [3.27, 4.11, 10.53], "O46": [10.51, 9.08, 10.43], "O60": [4.73, 7.56, 4.93], "Sn70": [10.77, 5.81, 4.71], "Zn87": [1.1, 9.72, 5.56], "Zn90": [1.55, 9.6, 10.65], "Zn92": [0.17, 2.23, 5.14], "Zn97": [2.84, 3.87, 5.76], "Si105": [1.84, 6.96, 7.45]}}, {"charge": "+1", "unpaired_electrons": 1, "carriers": "some spread over the cell", "bonds_of_the_added_Si": "O at 1.63, O at 1.64, O at 1.65, O at 1.65 Å", "atoms_with_most_spin": [{"atom": "Sn68", "spin": 0.03, "from_the_added_atom_angstrom": 5.6, "bonds": "O at 1.94, O at 1.99, O at 2.01, O at 2.03 Å"}], "unpaired_electrons_tried_in_either_method": [1], "starts": {"HSE06": 2, "r²SCAN": 11}, "largest_force_ev_per_angstrom": 0.032, "relaxed_positions_of_atoms_that_moved_over_0.15_angstrom": {"O8": [3.12, 7.97, 7.41], "O9": [0.77, 7.48, 8.56], "O12": [10.31, 9.85, 3.99], "O22": [1.7, 6.65, 5.83], "O32": [10.54, 9.03, 6.5], "O33": [1.21, 9.36, 1.69], "O34": [2.11, 5.53, 8.22], "O39": [1.04, 3.97, 5.02], "O43": [3.28, 4.1, 10.53], "O46": [10.51, 9.08, 10.43], "O47": [4.49, 10.51, 6.85], "O60": [4.73, 7.55, 4.93], "Sn70": [10.76, 5.81, 4.71], "Zn87": [1.1, 9.71, 5.56], "Zn90": [1.56, 9.63, 10.69], "Zn92": [0.17, 2.23, 5.14], "Zn97": [2.84, 3.87, 5.76], "Si105": [1.84, 6.96, 7.45]}}, {"charge": "0", "unpaired_electrons": 0, "carriers": "some trapped elsewhere in the film", "formation_energy_in_r2scan_ev": -2.55, "bonds_of_the_added_Si": "O at 1.63, O at 1.63, O at 1.64, O at 1.65 Å", "trapped_pairs": [{"what": "a pair of electrons", "mainly_on": [{"atom": "Sn68", "share": 0.27, "from_the_added_atom_angstrom": 5.5, "bonds": "O at 2.13, O at 2.17, O at 2.18, O at 2.30 Å"}, {"atom": "O14", "share": 0.15, "from_the_added_atom_angstrom": 6.7, "bonds": "Zn at 2.07, Sn at 2.09, Zn at 2.14, Sn at 2.30 Å"}]}], "other_minima": [{"uncorrected_energy_over_this_in_hse06_ev": 0.78, "unpaired_electrons": 2, "carriers": "some away from the defect"}], "unpaired_electrons_tried_in_either_method": [0, 2], "starts": {"HSE06": 3, "r²SCAN": 25}, "largest_force_ev_per_angstrom": 0.021, "relaxed_positions_of_atoms_that_moved_over_0.15_angstrom": {"O1": [6.96, 2.11, 2.9], "O4": [7.0, 4.81, 2.2], "O7": [0.85, 6.74, 3.46], "O8": [3.11, 7.96, 7.47], "O9": [0.73, 7.43, 8.54], "O12": [10.3, 9.86, 3.98], "O14": [8.8, 6.96, 1.56], "O16": [8.76, 7.47, 4.67], "O19": [9.03, 10.32, 1.34], "O22": [1.71, 6.59, 5.89], "O25": [6.55, 5.17, 4.69], "O27": [9.8, 2.11, 3.27], "O31": [3.37, 5.51, 3.26], "O32": [10.52, 9.02, 6.47], "O33": [1.21, 9.33, 1.67], "O34": [2.14, 5.51, 8.29], "O35": [4.68, 6.2, 0.85], "O39": [1.06, 3.94, 5.07], "O40": [1.9, 10.35, 8.8], "O42": [9.83, 10.8, 8.51], "O45": [9.97, 5.85, 6.55], "O46": [10.51, 9.19, 10.3], "O47": [4.47, 10.51, 6.87], "O49": [10.85, 1.31, 0.47], "O50": [6.64, 7.96, 2.71], "O52": [8.55, 0.98, 5.77], "O54": [1.9, 6.35, 0.5], "O60": [4.66, 7.55, 5.01], "O63": [8.69, 7.2, 9.15], "Sn68": [0.27, 7.38, 1.51], "Sn69": [7.78, 6.37, 3.29], "Sn70": [10.77, 5.75, 4.74], "Sn78": [3.72, 9.56, 8.57], "Sn79": [9.26, 0.38, 10.54], "Zn86": [8.35, 6.85, 6.52], "Zn87": [1.09, 9.68, 5.56], "Zn90": [1.57, 9.55, 10.83], "Zn92": [0.34, 2.15, 4.94], "Zn95": [9.14, 5.82, -0.21], "Zn96": [4.74, 6.89, 6.83], "Zn97": [2.86, 3.85, 5.79], "Zn99": [5.17, 4.49, 3.5], "Zn101": [6.85, 1.41, 4.69], "Zn103": [9.88, 4.49, 7.88], "Si105": [1.86, 6.92, 7.49]}}, {"charge": "−1", "unpaired_electrons": 1, "carriers": "some spread over the cell", "bonds_of_the_added_Si": "O at 1.62, O at 1.63, O at 1.65, O at 1.65 Å", "shortest_new_or_shortened_unbridged_contacts_between_the_films_cations": ["Sn68–Zn95 at 2.73 Å"], "atoms_with_most_spin": [{"atom": "Sn66", "spin": 0.02, "from_the_added_atom_angstrom": 7.2, "bonds": "O at 1.98, O at 2.00, O at 2.01, O at 2.05, O at 2.08 Å"}], "unpaired_electrons_tried_in_either_method": [1], "starts": {"HSE06": 1, "r²SCAN": 31}, "largest_force_ev_per_angstrom": 0.057, "relaxed_positions_of_atoms_that_moved_over_0.15_angstrom": {"O1": [6.96, 2.23, 2.92], "O5": [7.34, 5.24, 10.15], "O7": [0.77, 6.66, 3.43], "O8": [3.16, 7.91, 7.49], "O9": [0.78, 7.42, 8.55], "O12": [10.26, 9.92, 4.04], "O14": [8.82, 7.62, 2.18], "O17": [3.8, 8.39, 2.39], "O19": [8.97, 10.55, 1.34], "O20": [3.38, 8.82, 10.55], "O22": [1.71, 6.6, 5.86], "O23": [2.42, 9.09, 4.45], "O25": [6.46, 5.12, 4.68], "O27": [9.83, 2.16, 3.3], "O29": [10.48, 4.79, 9.68], "O31": [3.3, 5.52, 3.19], "O32": [10.51, 9.0, 6.46], "O33": [0.92, 9.04, 1.78], "O34": [2.16, 5.47, 8.23], "O35": [4.73, 6.19, 0.79], "O36": [6.31, 2.02, 11.05], "O37": [4.4, 0.26, 3.66], "O39": [1.03, 3.92, 5.1], "O42": [9.9, 10.82, 8.51], "O46": [10.53, 9.14, 10.3], "O47": [4.49, 10.5, 6.89], "O49": [10.94, 1.27, 0.5], "O50": [6.35, 7.86, 2.71], "O52": [8.56, 1.0, 5.77], "O54": [1.94, 6.48, 0.43], "O59": [1.51, 0.99, 3.15], "O60": [4.57, 7.53, 4.98], "O62": [3.55, 1.17, 1.23], "Sn65": [4.93, 8.16, 0.73], "Sn68": [-0.08, 7.16, 1.59], "Sn69": [7.67, 6.46, 3.42], "Sn70": [10.76, 5.73, 4.78], "Sn75": [9.88, 8.79, 8.38], "Sn78": [3.71, 9.54, 8.61], "Sn79": [9.36, 0.37, 10.55], "Sn82": [5.33, 9.02, 3.94], "Sn84": [3.92, 4.56, 8.68], "Zn87": [1.08, 9.72, 5.58], "Zn90": [1.58, 8.88, 11.14], "Zn93": [7.81, 8.94, 1.12], "Zn95": [9.32, 5.87, -0.49], "Zn96": [4.75, 6.87, 6.79], "Zn97": [2.81, 3.83, 5.84], "Zn99": [4.98, 4.37, 3.66], "Zn100": [7.13, 3.32, 9.87], "Zn101": [6.86, 1.44, 4.67], "Zn102": [5.57, 1.75, 1.58], "Zn104": [6.47, 5.52, 0.53], "Si105": [1.88, 6.91, 7.46]}}]}